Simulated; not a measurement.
{"subject": "A step of wet etching: the Ti–N bond of TiF₃–NHTi(OH)₃, attacked in water by H₂O₂, keeping its O–O bond, with 3 further water molecules", "context": "The cluster is a free molecule that stands for one site of the oxidised surface of a nitride of Ti, with no lattice to hold it. A metal starts with at most four neighbours here, fewer than it has in many solids, and so may react far more easily than its film. Its levels include its uptake of water, which is taken to be fast, so they aren't like for like with a nonmetal's. It can take up only the case's own few waters, which it shares with any second metal, so it may still have too few. The etchant is met in peroxide baths. Clusters and etchants are crossed systematically, so this needn't be a workable etch, and one step's rate isn't a film's etch rate.", "cluster_smiles": "[OH][Ti]([OH])([OH])[NH:2][Ti:1]([F])([F])[F]", "etchant_smiles": "[OH:3]O", "numbered_atoms": "1 is the centre, 2 leaves it, and 3 or an atom like it attacks. Protons on N, O, S and halogens are free to move, so the names are of the starting forms.", "total_charge": 0, "method": {"search": "A learned potential (OrbMol-v2), with a correction for the solvent that we fitted to DFT, searched at random for the complexes, intermediates and saddles, with protons passing directly or by way of the other molecules. It kept only paths on which the named etchant breaks the named bond, though a water may bind the centre too, and which leave the cluster's other bonds whole. So an attack by another of the molecules, on another bond or on a capping group may be faster. It also left out structures with a further bridge to a metal, which can be much lower. Most of that search ran on a quicker network that we taught to copy the potential, which then refined the lowest. A second search tried more of the waters on each metal, and other ways of sharing them and their protons, at the minima and saddles of the likelier paths, and a third did so again at those that then seemed to decide the barrier. DFT converged those that seemed clearly lower, and ωB97M-V chose among them. B3LYP-D4 binds each of a metal's ligands about 10 kJ/mol more weakly than ωB97M-V. That, and its liking for H₃O⁺, were then allowed for in choosing those forms, the paths and the side wells. All structures are closed shells, so no path by way of radicals, or of the solid's own electrons and holes, was searched.", "structures_and_vibrations": "B3LYP-D4 in PySCF, in a C-PCM continuum of water with SMD's radii (but at least 2 Å for metals), then converged the lowest candidates, followed each saddle downhill to both its ends by relaxations in short steps, and gave the vibrations, by differences of its forces. Its basis is def2-SVP on H to F, and def2-TZVP on heavier atoms without the main groups' f functions, with diffuse functions on N, chalcogens and halogens. Every structure, vibration and energy here is from DFT or beyond. ", "energies": "Final energies are single points by PySCF, in the def2-TZVPD basis with density fitting, in SMD's continuum of water at 25 °C, with SMD18's radii for Br and I and at least 2 Å for each metal. Elements past Kr have def2's scalar-relativistic core potentials, and there is no other relativity, no spin–orbit coupling and no counterpoise correction. The second continuum is C-PCM, with 1.2 times the van der Waals radii (1.32 Å for H, and at least 2.4 Å for metals) and no surface tensions. The values in a vacuum are on the same structures. There most ions with two or more negative charges don't bind their last electrons, which only the basis holds in. CCSD(T) is a composite estimate of its basis limit in a vacuum, with ωB97M-V's solvation energy added: Hartree–Fock in quadruple zeta, MP2's correlation extrapolated from triple and quadruple zeta (both by PySCF), and Psi4's DLPNO-CCSD(T) less its local MP2 in triple zeta, with its normal cut-offs, but for a tight one on pairs and looser ones on triples. The bases are jun-cc-pV(n+d)Z for H, B to F and Al to Cl, cc-pwCVnZ for the d block, and aug-cc-pwCVnZ less its highest diffuse shell for the heavier p block, with core potentials from Cu on. The d block's outer cores and the heavier p block's d shells are correlated, and other cores are frozen. On 14 small reactions of ours, the local approximation was 0.014 eV (0.6% of their mean size) from canonical CCSD(T) on average, and at most 0.04 eV (3%), and bound every complex a little too weakly.", "charges_and_bond_orders": "Charges, Wiberg's bond orders (both in intrinsic atomic orbitals) and frontier levels are ωB97M-V's in SMD. Atoms are numbered by their lines in that point's own structure, and angles are in degrees.", "free_energies": "A free energy adds to each method's energy the zero-point and thermal terms of a rigid rotor and harmonic oscillator, with Grimme's free-rotor entropy for soft modes, at 1 mol/L. Each state is the lowest arrangement that was found for it, with no symmetry number or entropy of conformers, so values are for one bond. Changes of conformer and of hydrogen bonds, the moves of protons away from an intermediate's centre or within the reactants' and products' complexes, and a metal's uptake of water are all taken to be fast.", "barriers_and_rates": "The barrier is the largest rise in free energy along the path, from the separate reactants, their complex, or any intermediate that is reached before that rise's top. B3LYP-D4, with estimated thermal terms, judges which minima off the path are so reached. But where such a minimum seemed deep enough to raise the barrier, and its way in lay within about 30 kJ/mol of that top, ωB97M-V at 25 °C settles it for all methods. Every method's barrier is along the path that is lowest by ωB97M-V, which needn't be its own lowest. Rates are Eyring's, with no tunnelling or recrossing. The continuum is that of pure water at 25 °C at every temperature, which is a rough stand-in for a hot or concentrated bath, and its own entropy is counted in the energy. Bringing molecules together costs a gas's entropy here, so a barrier from the separate reactants probably grows too fast with temperature, by roughly 15 kJ/mol in 100 K, and these rates give no reliable activation energy."}, "known_errors": "These calculations missed their check against measurements, in every method. On 31 measured rates of molecules in water, ωB97M-V's barriers are 13 kJ/mol (17%) off on average, which is over a hundredfold in rate. It orders 49 of 53 clearly different pairs of molecules' rates rightly, but its differences are about as far off as the measured ones are large. Against 19 etch rates of Si, Ge and their compounds, each taken as one site's barrier, it's 27 kJ/mol (30%) off, and orders only 16 of 21 clear pairs rightly, so it doesn't predict selectivities. Its 22 activation energies are 30 kJ/mol (51%) too low on average. No molecule tested an oxidation, fluoride's attack on Si, or any bond of Si or Ge but Si–O, and nothing tested HfO₂, ZrO₂, a low-k film or any III–V compound but AlN. For metals, ωB97M-V's barriers are 15 kJ/mol (29%) too low on average for eight exchanges on dissolved Al and Ga. Against nine etch rates of metals' oxides they are 44 (54%) too low, and order only 8 of 14 clear pairs rightly. In our own tests, three new searches in place of the one, with an earlier and less thorough way of following them up, moved 102 barriers by 4 kJ/mol (6%) on average, 13 of them by over 10, and by at most 26. Converging and vibrating the structures again in a triple-zeta basis on every atom moved 21 smaller cases' barriers by 1.2 kJ/mol (1.4%) on average, and by at most 4. The forces leave out the grid's response. Adding it, on a finer grid, moved 34 structures' free energies by 0.3 kJ/mol on average (0.4% of a typical barrier), and by at most 3.", "separate_reactants": {"about": "The zero of every level is the cluster alone at 1 mol/L, and the etchant together with its waters at 1 mol/L, each in the continuum. Its metal has taken up no more water there, so the other levels include any that it then binds.", "cluster": {"centre": "Ti6", "centre's_charge": 1.63, "centre's_neighbours": [{"atoms": "Ti6–N5", "group": "NH(Ti), which leaves", "length_ang": 1.831, "bond_order": 1.19, "charge": -0.93, "hydrogen_bonds_accepted": 0}, {"atoms": "Ti6–F7", "group": "F", "length_ang": 1.799, "bond_order": 0.78, "charge": -0.51, "hydrogen_bonds_accepted": 0, "angle_from_the_leaving_atom": 109}, {"atoms": "Ti6–F8", "group": "F", "length_ang": 1.783, "bond_order": 0.84, "charge": -0.48, "hydrogen_bonds_accepted": 0, "angle_from_the_leaving_atom": 107}, {"atoms": "Ti6–F9", "group": "F", "length_ang": 1.797, "bond_order": 0.79, "charge": -0.51, "hydrogen_bonds_accepted": 0, "angle_from_the_leaving_atom": 110}], "highest_filled_eV": -10.385, "lowest_empty_eV": 0.105}, "etchant_with_its_waters": {"molecules": "H₂O₂ + 3 H₂O", "highest_filled_eV": -10.452}}, "mechanism": "binding first: the metal takes a new group, beside its waters or in place of one, and the bond breaks afterwards", "lowest_path_found": [{"point": "the reactants' complex", "molecules": "Ti₂H₁₀NO₆F₃ + H₂O₂", "free_energy_at_25_C_kJ_per_mol": {"ωB97M-V": -82.2, "PBE0-D3(BJ)": -67.1, "r²SCAN-D4": -86.6, "LC-ωPBE-D3(BJ)": -75.6, "ωB97M-V in C-PCM": -87.8}, "energy_without_thermal_terms_by_ωB97M-V_kJ_per_mol": -166.8, "centre": "Ti6", "centre's_charge": 1.59, "centre's_neighbours": [{"atoms": "Ti6–N5", "group": "NH₂(Ti), which leaves", "length_ang": 2.225, "bond_order": 0.39, "charge": -0.93, "hydrogen_bonds_accepted": 0}, {"atoms": "Ti6–O3", "group": "OH₂", "length_ang": 2.198, "bond_order": 0.29, "charge": -0.73, "hydrogen_bonds_accepted": 0, "angle_from_the_leaving_atom": 85}, {"atoms": "Ti6–F7", "group": "F", "length_ang": 1.873, "bond_order": 0.63, "charge": -0.54, "hydrogen_bonds_accepted": 1, "angle_from_the_leaving_atom": 85}, {"atoms": "Ti6–F8", "group": "F", "length_ang": 1.838, "bond_order": 0.74, "charge": -0.53, "hydrogen_bonds_accepted": 0, "angle_from_the_leaving_atom": 171}, {"atoms": "Ti6–F9", "group": "F", "length_ang": 1.871, "bond_order": 0.64, "charge": -0.54, "hydrogen_bonds_accepted": 1, "angle_from_the_leaving_atom": 86}, {"atoms": "Ti6–O12", "group": "OH", "length_ang": 1.805, "bond_order": 1.07, "charge": -0.73, "hydrogen_bonds_accepted": 0, "angle_from_the_leaving_atom": 90}]}, {"point": "saddle 1", "what": "Between the two ends of its descents, Ti6–O10 forms.", "unstable_mode_per_cm": "64i", "that_mode_mostly_changes": ["Ti6–O10"], "free_energy_at_25_C_kJ_per_mol": {"ωB97M-V": -51.0, "PBE0-D3(BJ)": -41.8, "r²SCAN-D4": -57.7, "LC-ωPBE-D3(BJ)": -49.4, "ωB97M-V in C-PCM": -56.6}, "energy_without_thermal_terms_by_ωB97M-V_kJ_per_mol": -135.6, "centre": "Ti6", "centre's_charge": 1.63, "centre's_neighbours": [{"atoms": "Ti6–N5", "group": "NH₂(Ti), which leaves", "length_ang": 2.165, "bond_order": 0.44, "charge": -0.94, "hydrogen_bonds_accepted": 0}, {"atoms": "Ti6–F7", "group": "F", "length_ang": 1.795, "bond_order": 0.83, "charge": -0.49, "hydrogen_bonds_accepted": 0, "angle_from_the_leaving_atom": 89}, {"atoms": "Ti6–F8", "group": "F", "length_ang": 1.843, "bond_order": 0.72, "charge": -0.54, "hydrogen_bonds_accepted": 0, "angle_from_the_leaving_atom": 171}, {"atoms": "Ti6–F9", "group": "F", "length_ang": 1.866, "bond_order": 0.63, "charge": -0.54, "hydrogen_bonds_accepted": 1, "angle_from_the_leaving_atom": 83}, {"atoms": "Ti6–O10", "group": "OH(O)", "length_ang": 3.154, "bond_order": 0.04, "charge": -0.44, "hydrogen_bonds_accepted": 0, "angle_from_the_leaving_atom": 96}, {"atoms": "Ti6–O12", "group": "OH", "length_ang": 1.797, "bond_order": 1.02, "charge": -0.73, "hydrogen_bonds_accepted": 1, "angle_from_the_leaving_atom": 89}]}, {"point": "intermediate 1", "what": "an intermediate with the bond whole, and a new group other than water on the metal", "molecules": "Ti₂H₁₂NO₈F₃", "free_energy_at_25_C_kJ_per_mol": {"ωB97M-V": -73.9, "PBE0-D3(BJ)": -51.7, "r²SCAN-D4": -75.1, "LC-ωPBE-D3(BJ)": -69.8, "ωB97M-V in C-PCM": -86.1}, "energy_without_thermal_terms_by_ωB97M-V_kJ_per_mol": -153.2, "centre": "Ti6", "centre's_charge": 1.61, "centre's_neighbours": [{"atoms": "Ti6–N5", "group": "NH₂(Ti), which leaves", "length_ang": 2.147, "bond_order": 0.47, "charge": -0.94, "hydrogen_bonds_accepted": 0}, {"atoms": "Ti6–F7", "group": "F", "length_ang": 1.881, "bond_order": 0.62, "charge": -0.56, "hydrogen_bonds_accepted": 1, "angle_from_the_leaving_atom": 86}, {"atoms": "Ti6–F8", "group": "F", "length_ang": 1.803, "bond_order": 0.81, "charge": -0.49, "hydrogen_bonds_accepted": 0, "angle_from_the_leaving_atom": 92}, {"atoms": "Ti6–F9", "group": "F", "length_ang": 1.841, "bond_order": 0.73, "charge": -0.53, "hydrogen_bonds_accepted": 0, "angle_from_the_leaving_atom": 171}, {"atoms": "Ti6–O10", "group": "OH(O)", "length_ang": 2.305, "bond_order": 0.24, "charge": -0.39, "hydrogen_bonds_accepted": 0, "angle_from_the_leaving_atom": 87}, {"atoms": "Ti6–O14", "group": "OH", "length_ang": 1.875, "bond_order": 0.81, "charge": -0.78, "hydrogen_bonds_accepted": 1, "angle_from_the_leaving_atom": 86}]}, {"point": "saddle 2", "what": "Between the two ends of its descents, H21 moves from O10 to O4.", "unstable_mode_per_cm": "400i", "that_mode_mostly_changes": ["O4–H21", "O10–H21"], "free_energy_at_25_C_kJ_per_mol": {"ωB97M-V": -70.1, "PBE0-D3(BJ)": -53.5, "r²SCAN-D4": -82.8, "LC-ωPBE-D3(BJ)": -65.8, "ωB97M-V in C-PCM": -82.7}, "energy_without_thermal_terms_by_ωB97M-V_kJ_per_mol": -147.3, "centre": "Ti6", "centre's_charge": 1.6, "centre's_neighbours": [{"atoms": "Ti6–N5", "group": "NH₂(Ti), which leaves", "length_ang": 2.191, "bond_order": 0.41, "charge": -0.92, "hydrogen_bonds_accepted": 0}, {"atoms": "Ti6–F7", "group": "F", "length_ang": 1.823, "bond_order": 0.76, "charge": -0.52, "hydrogen_bonds_accepted": 0, "angle_from_the_leaving_atom": 87}, {"atoms": "Ti6–F8", "group": "F", "length_ang": 1.841, "bond_order": 0.73, "charge": -0.53, "hydrogen_bonds_accepted": 0, "angle_from_the_leaving_atom": 176}, {"atoms": "Ti6–F9", "group": "F", "length_ang": 1.89, "bond_order": 0.6, "charge": -0.56, "hydrogen_bonds_accepted": 1, "angle_from_the_leaving_atom": 85}, {"atoms": "Ti6–O10", "group": "OH(O)", "length_ang": 2.127, "bond_order": 0.37, "charge": -0.42, "hydrogen_bonds_accepted": 0, "angle_from_the_leaving_atom": 88}, {"atoms": "Ti6–O12", "group": "OH", "length_ang": 1.875, "bond_order": 0.82, "charge": -0.78, "hydrogen_bonds_accepted": 1, "angle_from_the_leaving_atom": 87}], "other_changing_bonds": [{"atoms": "O4–H21", "length_ang": 1.256, "bond_order": 0.36}, {"atoms": "O10–H21", "length_ang": 1.152, "bond_order": 0.47}]}, {"point": "intermediate 2", "what": "an intermediate with the bond whole, and a new group other than water on the metal", "molecules": "Ti₂H₈NO₆F₃ + 2 H₂O", "free_energy_at_25_C_kJ_per_mol": {"ωB97M-V": -83.2, "PBE0-D3(BJ)": -75.1, "r²SCAN-D4": -94.7, "LC-ωPBE-D3(BJ)": -85.6, "ωB97M-V in C-PCM": -82.0}, "energy_without_thermal_terms_by_ωB97M-V_kJ_per_mol": -169.4, "centre": "Ti6", "centre's_charge": 1.6, "centre's_neighbours": [{"atoms": "Ti6–N5", "group": "NH₂(Ti), which leaves", "length_ang": 2.146, "bond_order": 0.47, "charge": -0.95, "hydrogen_bonds_accepted": 0}, {"atoms": "Ti6–F7", "group": "F", "length_ang": 1.846, "bond_order": 0.71, "charge": -0.54, "hydrogen_bonds_accepted": 0, "angle_from_the_leaving_atom": 169}, {"atoms": "Ti6–F8", "group": "F", "length_ang": 1.901, "bond_order": 0.56, "charge": -0.56, "hydrogen_bonds_accepted": 2, "angle_from_the_leaving_atom": 83}, {"atoms": "Ti6–F9", "group": "F", "length_ang": 1.816, "bond_order": 0.78, "charge": -0.51, "hydrogen_bonds_accepted": 0, "angle_from_the_leaving_atom": 88}, {"atoms": "Ti6–O10", "group": "OH(O)", "length_ang": 2.084, "bond_order": 0.36, "charge": -0.39, "hydrogen_bonds_accepted": 0, "angle_from_the_leaving_atom": 90}, {"atoms": "Ti6–O11", "group": "O(O)", "length_ang": 1.86, "bond_order": 0.83, "charge": -0.41, "hydrogen_bonds_accepted": 0, "angle_from_the_leaving_atom": 91}]}, {"point": "saddle 3", "what": "Between the two ends of its descents, Ti6–O10 goes from 2.10 to 1.92 Å and H21 moves from O10 to O4.", "unstable_mode_per_cm": "607i", "that_mode_mostly_changes": ["O4–H21", "O10–H21"], "free_energy_at_25_C_kJ_per_mol": {"ωB97M-V": -79.3, "PBE0-D3(BJ)": -73.6, "r²SCAN-D4": -93.6, "LC-ωPBE-D3(BJ)": -84.0, "ωB97M-V in C-PCM": -75.8}, "energy_without_thermal_terms_by_ωB97M-V_kJ_per_mol": -160.7, "centre": "Ti6", "centre's_charge": 1.59, "centre's_neighbours": [{"atoms": "Ti6–N5", "group": "NH₂(Ti), which leaves", "length_ang": 2.164, "bond_order": 0.45, "charge": -0.95, "hydrogen_bonds_accepted": 0}, {"atoms": "Ti6–F7", "group": "F", "length_ang": 1.919, "bond_order": 0.52, "charge": -0.57, "hydrogen_bonds_accepted": 2, "angle_from_the_leaving_atom": 82}, {"atoms": "Ti6–F8", "group": "F", "length_ang": 1.824, "bond_order": 0.75, "charge": -0.53, "hydrogen_bonds_accepted": 0, "angle_from_the_leaving_atom": 87}, {"atoms": "Ti6–F9", "group": "F", "length_ang": 1.844, "bond_order": 0.72, "charge": -0.54, "hydrogen_bonds_accepted": 0, "angle_from_the_leaving_atom": 168}, {"atoms": "Ti6–O10", "group": "OH(O)", "length_ang": 2.028, "bond_order": 0.44, "charge": -0.41, "hydrogen_bonds_accepted": 0, "angle_from_the_leaving_atom": 89}, {"atoms": "Ti6–O11", "group": "O(O)", "length_ang": 1.855, "bond_order": 0.84, "charge": -0.42, "hydrogen_bonds_accepted": 0, "angle_from_the_leaving_atom": 92}], "other_changing_bonds": [{"atoms": "O4–H21", "length_ang": 1.249, "bond_order": 0.38}, {"atoms": "O10–H21", "length_ang": 1.174, "bond_order": 0.45}]}, {"point": "intermediate 3", "what": "an intermediate with the bond whole, and a new group other than water on the metal", "molecules": "Ti₂H₁₀NO₇F₃ + H₂O", "free_energy_at_25_C_kJ_per_mol": {"ωB97M-V": -104.7, "PBE0-D3(BJ)": -89.4, "r²SCAN-D4": -116.7, "LC-ωPBE-D3(BJ)": -98.3, "ωB97M-V in C-PCM": -113.6}, "energy_without_thermal_terms_by_ωB97M-V_kJ_per_mol": -194.2, "centre": "Ti6", "centre's_charge": 1.58, "centre's_neighbours": [{"atoms": "Ti6–N5", "group": "NH₂(Ti), which leaves", "length_ang": 2.19, "bond_order": 0.42, "charge": -0.92, "hydrogen_bonds_accepted": 0}, {"atoms": "Ti6–F7", "group": "F", "length_ang": 1.894, "bond_order": 0.57, "charge": -0.57, "hydrogen_bonds_accepted": 1, "angle_from_the_leaving_atom": 83}, {"atoms": "Ti6–F8", "group": "F", "length_ang": 1.869, "bond_order": 0.64, "charge": -0.59, "hydrogen_bonds_accepted": 0, "angle_from_the_leaving_atom": 83}, {"atoms": "Ti6–F9", "group": "F", "length_ang": 1.85, "bond_order": 0.71, "charge": -0.55, "hydrogen_bonds_accepted": 0, "angle_from_the_leaving_atom": 162}, {"atoms": "Ti6–O10", "group": "O(O)", "length_ang": 1.901, "bond_order": 0.69, "charge": -0.46, "hydrogen_bonds_accepted": 1, "angle_from_the_leaving_atom": 99}, {"atoms": "Ti6–O11", "group": "O(O)", "length_ang": 1.895, "bond_order": 0.71, "charge": -0.45, "hydrogen_bonds_accepted": 1, "angle_from_the_leaving_atom": 91}]}, {"point": "saddle 4", "what": "Between the two ends of its descents, Ti6–N5 breaks.", "unstable_mode_per_cm": "95i", "that_mode_mostly_changes": ["N5–Ti6"], "free_energy_at_25_C_kJ_per_mol": {"ωB97M-V": -88.2, "PBE0-D3(BJ)": -64.9, "r²SCAN-D4": -99.1, "LC-ωPBE-D3(BJ)": -76.7, "ωB97M-V in C-PCM": -94.7}, "energy_without_thermal_terms_by_ωB97M-V_kJ_per_mol": -165.3, "centre": "Ti6", "centre's_charge": 1.53, "centre's_neighbours": [{"atoms": "Ti6–N5", "group": "NH₂(Ti), which leaves", "length_ang": 2.9, "bond_order": 0.1, "charge": -0.88, "hydrogen_bonds_accepted": 0}, {"atoms": "Ti6–F7", "group": "F", "length_ang": 1.932, "bond_order": 0.5, "charge": -0.58, "hydrogen_bonds_accepted": 1, "angle_from_the_leaving_atom": 76}, {"atoms": "Ti6–F8", "group": "F", "length_ang": 1.842, "bond_order": 0.69, "charge": -0.56, "hydrogen_bonds_accepted": 0, "angle_from_the_leaving_atom": 73}, {"atoms": "Ti6–F9", "group": "F", "length_ang": 1.886, "bond_order": 0.57, "charge": -0.56, "hydrogen_bonds_accepted": 1, "angle_from_the_leaving_atom": 79}, {"atoms": "Ti6–O10", "group": "O(O)", "length_ang": 1.862, "bond_order": 0.84, "charge": -0.45, "hydrogen_bonds_accepted": 0, "angle_from_the_leaving_atom": 153}, {"atoms": "Ti6–O11", "group": "O(O)", "length_ang": 1.852, "bond_order": 0.87, "charge": -0.43, "hydrogen_bonds_accepted": 0, "angle_from_the_leaving_atom": 161}, {"atoms": "Ti6–O14", "group": "OH₂", "length_ang": 2.213, "bond_order": 0.26, "charge": -0.71, "hydrogen_bonds_accepted": 0, "angle_from_the_leaving_atom": 71}]}, {"point": "the products' complex", "molecules": "TiH₁₀NO₅⁺ + TiH₂O₃F₃⁻", "free_energy_at_25_C_kJ_per_mol": {"ωB97M-V": -173.3, "PBE0-D3(BJ)": -156.4, "r²SCAN-D4": -185.4, "LC-ωPBE-D3(BJ)": -172.9, "ωB97M-V in C-PCM": -180.6}, "energy_without_thermal_terms_by_ωB97M-V_kJ_per_mol": -260.0, "centre": "Ti6", "centre's_charge": 1.57, "centre's_neighbours": [{"atoms": "Ti6–N5", "group": "NH₃(Ti), which leaves", "length_ang": 6.113, "bond_order": 0, "charge": -0.78, "hydrogen_bonds_accepted": 0}, {"atoms": "Ti6–F7", "group": "F", "length_ang": 1.841, "bond_order": 0.7, "charge": -0.56, "hydrogen_bonds_accepted": 0}, {"atoms": "Ti6–F8", "group": "F", "length_ang": 1.873, "bond_order": 0.64, "charge": -0.59, "hydrogen_bonds_accepted": 0}, {"atoms": "Ti6–F9", "group": "F", "length_ang": 1.885, "bond_order": 0.59, "charge": -0.56, "hydrogen_bonds_accepted": 1}, {"atoms": "Ti6–O10", "group": "O(O)", "length_ang": 1.85, "bond_order": 0.85, "charge": -0.43, "hydrogen_bonds_accepted": 0}, {"atoms": "Ti6–O11", "group": "O(O)", "length_ang": 1.899, "bond_order": 0.69, "charge": -0.45, "hydrogen_bonds_accepted": 1}, {"atoms": "Ti6–O12", "group": "OH₂", "length_ang": 2.152, "bond_order": 0.32, "charge": -0.73, "hydrogen_bonds_accepted": 0}]}], "barrier": {"at_25_C_kJ_per_mol": {"ωB97M-V": 31.2, "PBE0-D3(BJ)": 25.3, "r²SCAN-D4": 28.9, "LC-ωPBE-D3(BJ)": 26.2, "ωB97M-V in C-PCM": 31.2}, "range_over_the_methods_kJ_per_mol": 5.9, "that_range_as_percent_of_ωB97M-V's_barrier": 19, "by_ωB97M-V_it_runs": "from the reactants' complex to saddle 1", "its_parts_by_ωB97M-V_kJ_per_mol": {"energy_in_a_vacuum": 44.3, "the_continuum": -13.1, "zero_point_energy": -0.9, "thermal_enthalpy": -1.9, "minus_T_times_entropy": 2.9}, "the_same_rise_by_the_structures'_B3LYP-D4_kJ_per_mol": 15.4}, "rates": [{"celsius": 25, "barrier_by_ωB97M-V_kJ_per_mol": 31.2, "log10_of_the_rate_per_second_with_1_mol_per_L_of_etchant": {"ωB97M-V": 7.3, "PBE0-D3(BJ)": 8.4, "r²SCAN-D4": 7.7, "LC-ωPBE-D3(BJ)": 8.2, "ωB97M-V in C-PCM": 7.3}}, {"celsius": 80, "barrier_by_ωB97M-V_kJ_per_mol": 32.0, "log10_of_the_rate_per_second_with_1_mol_per_L_of_etchant": {"ωB97M-V": 8.1, "PBE0-D3(BJ)": 9.0, "r²SCAN-D4": 8.5, "LC-ωPBE-D3(BJ)": 8.9, "ωB97M-V in C-PCM": 8.1}}], "net_reaction": {"about": "That bond's reaction with the neutral reagent, between separate molecules in the continuum with no explicit water, each at 1 mol/L but for water, which is pure. The form of [NH2][Ti]([OH])([OH])[OH] that is used has NH₃(Ti) and O(Ti) in place of the named form's NH₂(Ti) and OH(Ti), since none was found that is clearly lower by ωB97M-V. Against eight measured equilibria, ωB97M-V's net reactions are 28 kJ/mol (109%) too favourable for the four in which HF replaces a borate's OH, and 6 (47%) off on average for the rest.", "smiles": "OO + [OH][Ti]([OH])([OH])[NH][Ti]([F])([F])[F] >> O[O][Ti]([F])([F])[F] + [NH2][Ti]([OH])([OH])[OH]", "free_energy_at_25_C_kJ_per_mol": {"ωB97M-V": -83.3, "PBE0-D3(BJ)": -79.0, "r²SCAN-D4": -94.0, "LC-ωPBE-D3(BJ)": -88.1, "CCSD(T)": -105.6, "ωB97M-V in C-PCM": -76.9}, "energy_without_thermal_terms_by_ωB97M-V_kJ_per_mol": -94.9}, "other_saddles_or_held_points": {"about": "These are the structures' own B3LYP-D4 energies, with no thermal terms, above the reactants' complex. None is on the paths above.", "list": [{"between": ["the products' complex", "intermediate 1"], "is_a_saddle": true, "energy_kJ_per_mol": 36.6, "changing_bonds_ang": ["O–H 1.04", "N–Ti 3.30", "O–H 1.47"]}, {"between": ["the products' complex", "intermediate 2"], "is_a_saddle": false, "energy_kJ_per_mol": 44.4, "changing_bonds_ang": ["N–Ti 3.69"]}]}, "starts_in_the_search": 11639, "series": ["MF₃–NHM(OH)₃, in which what changes is the element M", "TiF₃–NHTi(OH)₃ with each etchant"], "structures_ang": {"the separate cluster": ["O 1.123 1.257 -0.758", "Ti 0.406 -0.355 -1.121", "O -0.758 -0.428 -2.504", "O 1.654 -1.646 -1.383", "N -0.569 -0.708 0.527", "Ti -0.622 0.448 1.946", "F 1.032 0.622 2.633", "F -1.730 -0.245 3.158", "F -1.200 2.061 1.407", "H 0.754 2.136 -0.943", "H -1.556 0.119 -2.603", "H 2.529 -1.652 -0.960", "H -1.063 -1.608 0.599"], "the reactants' complex": ["O -2.355 0.660 0.317", "Ti -0.996 1.138 -0.841", "O 0.031 -2.036 -0.374", "O -1.402 2.882 -1.115", "N 0.466 0.771 0.528", "Ti 1.780 -1.024 0.491", "F 0.919 -1.493 2.087", "F 2.644 -2.639 0.335", "F 2.133 -0.567 -1.289", "O -2.154 -1.826 1.285", "O -1.717 -1.604 2.640", "O 3.100 -0.060 1.259", "O -1.212 -0.230 -2.049", "O 0.772 1.583 -2.101", "H -2.736 1.265 0.973", "H -0.350 -1.582 -1.160", "H -1.115 3.420 -1.871", "H 1.127 1.554 0.509", "H 1.248 2.406 -1.906", "H -0.736 -1.553 2.540", "H 3.081 0.478 2.067", "H 1.427 0.855 -2.000", "H -0.736 -2.114 0.246", "H 0.054 0.778 1.465", "H -2.314 -0.897 0.948", "H -0.955 -0.165 -2.983"], "saddle 1": ["O -2.145 0.579 0.067", "Ti -0.748 1.223 -0.987", "O 0.046 2.345 0.154", "O -1.215 2.385 -2.314", "N 0.971 0.084 -1.162", "Ti 1.223 -1.764 -0.062", "F 2.942 -1.786 -0.577", "F 1.242 -3.444 0.695", "F -0.019 -2.390 -1.306", "O -1.714 -1.892 1.080", "O -1.417 -1.455 2.420", "O 1.032 -0.855 1.476", "O -1.390 -0.395 -2.353", "O 1.814 1.636 2.092", "H -2.326 1.058 0.892", "H 0.676 2.189 0.900", "H -1.811 2.138 -3.040", "H 1.125 -0.149 -2.149", "H 1.659 1.895 3.015", "H -0.467 -1.191 2.319", "H 1.352 0.061 1.705", "H 2.746 1.846 1.916", "H -2.352 -0.486 -2.444", "H 1.760 0.678 -0.890", "H -1.931 -1.033 0.625", "H -1.050 -1.275 -2.072"], "intermediate 1": ["O 0.027 -1.896 0.422", "Ti 1.044 -0.784 -0.295", "O 1.392 -1.477 -1.985", "O 1.296 0.632 1.354", "N -0.361 0.690 -0.857", "Ti -2.194 1.239 0.116", "F -3.051 0.284 -1.260", "F -2.194 2.857 -0.680", "F -3.775 1.423 1.041", "O -2.257 -0.897 0.980", "O -3.189 -1.784 0.340", "O 2.834 0.801 -1.075", "O 2.884 -1.490 0.616", "O -1.141 1.537 1.638", "H 2.729 1.707 -0.742", "H -1.517 1.469 2.530", "H 0.401 1.016 1.598", "H -0.622 0.472 -1.823", "H 1.673 0.256 2.164", "H -3.355 -1.304 -0.503", "H 2.866 0.888 -2.040", "H 0.978 -2.308 -2.262", "H 3.684 -1.093 0.230", "H 0.180 1.560 -0.922", "H -1.355 -1.347 0.811", "H 3.022 -2.452 0.603"], "saddle 2": ["O -0.482 -1.913 0.812", "Ti 0.586 -0.074 1.317", "O -0.429 -0.253 3.273", "O -1.218 0.652 0.872", "N 1.189 -0.248 -0.647", "Ti -0.012 -0.152 -2.477", "F 1.213 -1.275 -3.226", "F -1.015 0.049 -4.008", "F 0.930 1.451 -2.816", "O -1.295 1.211 -1.467", "O -0.976 2.614 -1.505", "O -1.163 -1.403 -1.686", "O 1.325 1.570 1.535", "O 1.845 -1.100 2.139", "H 0.068 -2.712 0.833", "H -1.138 0.369 3.503", "H -1.536 1.401 1.398", "H 1.949 0.420 -0.801", "H 0.973 2.387 1.147", "H -0.828 -1.839 -0.125", "H -1.302 0.965 -0.341", "H 1.778 -1.886 2.701", "H -2.126 -1.349 -1.794", "H 1.626 -1.174 -0.714", "H 0.149 -0.311 4.052", "H -0.112 2.598 -1.975"], "intermediate 2": ["O 2.055 0.543 0.636", "Ti 0.274 -0.284 1.380", "O -0.504 1.629 0.824", "O 0.873 -1.999 0.768", "N -1.674 -0.812 0.798", "Ti -2.061 -1.244 -1.268", "F -2.382 -1.279 -3.085", "F -1.168 0.414 -1.529", "F -3.830 -1.271 -0.859", "O -0.310 -2.368 -1.379", "O -1.559 -3.017 -1.016", "O 1.588 0.286 -1.956", "O 0.340 -0.234 3.016", "O 1.668 3.231 1.059", "H 2.016 0.452 -0.365", "H -0.812 1.582 -0.104", "H 0.243 -2.315 -0.472", "H -1.971 -1.637 1.330", "H 1.908 3.879 0.377", "H 2.153 1.508 0.813", "H 1.057 -2.742 1.361", "H 1.838 3.671 1.907", "H 0.610 0.309 -1.915", "H -2.314 -0.064 1.082", "H 0.158 2.363 0.877", "H 1.803 -0.602 -2.284"], "saddle 3": ["O -1.129 0.397 2.115", "Ti -1.148 -0.824 0.381", "O 0.509 -1.655 1.299", "O -0.318 -1.242 -1.370", "N -1.733 0.997 -0.456", "Ti -0.189 2.380 -1.075", "F 0.386 2.120 0.738", "F -1.518 3.567 -1.459", "F 1.139 3.652 -1.217", "O 0.851 0.819 -1.846", "O -0.039 1.560 -2.731", "O 2.279 0.284 1.526", "O -2.446 -1.801 0.538", "O 1.490 -3.279 -0.583", "H -0.554 1.177 1.948", "H 0.929 -2.377 0.754", "H -0.892 -1.518 -2.102", "H -2.348 1.490 0.199", "H 1.137 -4.180 -0.639", "H -0.838 -0.001 2.952", "H 0.322 -0.216 -1.687", "H 0.899 -2.735 -1.144", "H 2.582 0.500 2.422", "H -2.315 0.816 -1.281", "H 1.229 -0.968 1.462", "H 1.714 1.039 1.256"], "intermediate 3": ["O 0.553 -2.972 0.388", "Ti 0.357 -1.304 -0.275", "O -1.770 -1.315 0.097", "O -0.309 -2.236 -2.110", "N 0.299 -0.181 1.451", "Ti -0.700 1.732 1.818", "F 0.919 2.432 1.128", "F -0.952 1.002 3.520", "F -1.102 3.395 2.522", "O -1.640 1.881 0.172", "O -2.339 1.048 1.155", "O 2.096 1.765 -1.195", "O 2.049 -0.891 -0.680", "O -0.237 0.373 -1.487", "H -0.129 -3.645 0.545", "H -2.130 -0.476 0.504", "H 0.537 0.961 -1.650", "H -0.096 -0.794 2.171", "H -0.316 -1.684 -2.909", "H 2.340 0.025 -0.913", "H 0.093 -3.087 -2.352", "H -0.881 0.946 -0.983", "H 1.781 2.153 -0.348", "H 1.275 -0.033 1.727", "H -2.336 -1.530 -0.662", "H 2.637 2.437 -1.635"], "saddle 4": ["O -1.288 -1.618 -0.657", "Ti 0.386 -0.600 -1.553", "O -0.419 -0.660 -3.196", "O 0.905 -2.794 -1.977", "N -0.376 0.936 -0.714", "Ti -1.018 1.186 2.103", "F -1.794 -0.511 1.603", "F -2.313 2.108 1.171", "F 0.682 0.372 2.180", "O -1.017 2.091 3.731", "O -1.768 0.852 3.763", "O 1.319 -1.327 0.309", "O 2.020 0.030 -2.015", "O 0.227 2.907 1.481", "H -1.519 -1.269 0.248", "H -1.377 -0.704 -3.339", "H 1.046 3.026 1.990", "H 0.151 1.807 -0.647", "H 1.058 -2.980 -2.918", "H -1.212 -2.583 -0.587", "H 1.663 -3.175 -1.506", "H -0.223 3.767 1.504", "H 1.130 -0.716 1.066", "H -1.368 1.146 -0.836", "H 2.822 0.131 -1.479", "H 2.283 -1.424 0.275"], "the products' complex": ["O 1.514 -1.711 2.328", "Ti -0.385 -1.099 0.815", "O -1.494 -0.676 -0.342", "O -1.352 -1.803 2.234", "N 0.142 -3.047 -0.007", "Ti -0.021 2.770 -1.879", "F -0.863 3.167 -3.467", "F 0.482 4.567 -1.714", "F -0.136 2.705 0.001", "O 1.727 2.312 -2.276", "O 0.866 1.137 -2.270", "O -1.804 1.589 -1.647", "O -0.144 0.792 1.779", "O 1.357 -0.439 -0.228", "H 2.122 -0.977 2.511", "H 1.167 -1.966 3.197", "H -2.318 -1.878 2.179", "H 0.502 -2.971 -0.962", "H 2.126 -0.113 0.264", "H -0.148 1.557 1.147", "H -2.233 1.370 -2.490", "H 1.205 0.191 -0.997", "H -0.806 0.991 2.461", "H 0.865 -3.508 0.551", "H -0.662 -3.680 -0.040", "H -1.710 0.722 -1.147"]}, "run_times": ["search by a learned potential (OrbMol-v2) plus a model of solvation (26 atoms): 593 s on 32 vCPUs (AMD EPYC).", "convergence of saddles, with the descents to their ends, by B3LYP-D4 in C-PCM water, in PySCF, 12 runs (26 atoms): 635 to 1,765 s each on 16 vCPUs (AMD EPYC, Intel Xeon).", "relaxation of the lowest candidates by B3LYP-D4 in C-PCM water, in PySCF, 13 runs (26 atoms): 75 to 1,061 s each on 16 vCPUs (AMD EPYC, Intel Xeon).", "search by a learned potential (OrbMol-v2) plus a model of solvation, 7 runs (10 to 26 atoms): 38 to 2,445 s each on 16 vCPUs (AMD EPYC, Intel Xeon).", "vibrations by B3LYP-D4 in C-PCM water, in PySCF, 11 runs (26 atoms): 700 to 1,654 s each on 32 vCPUs (AMD EPYC, Intel Xeon).", "def2-TZVPD single points in PySCF, in four functionals in SMD water, and in ωB97M-V also in C-PCM and a vacuum, 19 runs (26 atoms): 796 to 1,393 s each on 8 vCPUs (AMD EPYC, Intel Xeon).", "relaxation of the lowest candidates by B3LYP-D4 in C-PCM water, in PySCF (13 atoms): 367 s on 8 vCPUs (AMD EPYC).", "vibrations by B3LYP-D4 in C-PCM water, in PySCF (13 atoms): 212 s on 16 vCPUs (AMD EPYC).", "relaxation of the lowest candidates by B3LYP-D4 in C-PCM water, in PySCF, 4 runs (4 to 13 atoms): 19 to 130 s each on 4 vCPUs (AMD EPYC).", "vibrations by B3LYP-D4 in C-PCM water, in PySCF, 4 runs (4 to 13 atoms): 13 to 184 s each on 4 vCPUs (AMD EPYC, Intel Xeon).", "search by a learned potential (OrbMol-v2) plus a model of solvation, 3 runs (4 to 10 atoms): 33 to 238 s each on 4 vCPUs (AMD EPYC).", "def2-TZVPD single points in PySCF, in four functionals in SMD water, and in ωB97M-V also in C-PCM and a vacuum, 5 runs (4 to 13 atoms): 22 to 546 s each on 4 vCPUs (AMD EPYC, Intel Xeon)."]}